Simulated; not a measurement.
{"formula": "Ge", "space_group": "P6_3/mmc", "property": "shifts of the vibrations at Γ with pressure", "method": {"name": "harmonic modes at Γ, from force constants by perturbation theory in r²SCAN, in cells with 1% less and more volume, with the shape and atoms relaxed", "program": "The DFT code, with our own scripts for the modes and their slopes", "known_error": "In our tests on 14 insulators without moments, half of 62 measured slopes, all under 10 cm⁻¹ per GPa, were met within 0.4, and nine in ten within 1.1."}, "notes": ["A Grüneisen parameter is −d ln ν/d ln V, and a slope is that times the frequency over the bulk modulus, both at zero pressure and 0 K.", "In our tests, two codes' Grüneisen parameters differed by up to 0.15 for lines above 170 cm⁻¹, and mostly by up to 0.4 for those from 90 to 150, and none under 90 was compared. For a line near 90 cm⁻¹ that pressure softens fast, they were −5.9 and −4.4.", "Polar modes are taken at their transverse frequencies."], "caution": "The crystal's structure or ground state is in some doubt; see the notes after the results.", "values": {"highest_mode_slope_cm-1_per_GPa": 4.3, "highest_mode_gruneisen_parameter": 1.04, "least_gruneisen_parameter_of_modes_from_50_cm-1": -1.1, "modes": [{"frequency_cm-1": 52, "symmetry": "E2u", "allowed_in": "neither Raman nor infrared", "gruneisen_parameter": -0.3, "slope_cm-1_per_GPa": -0.2}, {"frequency_cm-1": 56, "symmetry": "E2g", "allowed_in": "Raman", "gruneisen_parameter": -0.2, "slope_cm-1_per_GPa": -0.1}, {"frequency_cm-1": 62, "symmetry": "E1g", "allowed_in": "Raman", "gruneisen_parameter": -1.1, "slope_cm-1_per_GPa": -0.9}, {"frequency_cm-1": 135, "symmetry": "B1g", "allowed_in": "neither Raman nor infrared", "gruneisen_parameter": 1.2, "slope_cm-1_per_GPa": 2.2}, {"frequency_cm-1": 137, "symmetry": "B2u", "allowed_in": "neither Raman nor infrared", "gruneisen_parameter": 1.3, "slope_cm-1_per_GPa": 2.4}, {"frequency_cm-1": 222, "symmetry": "A2u", "allowed_in": "infrared", "gruneisen_parameter": 0.55, "slope_cm-1_per_GPa": 1.7}, {"frequency_cm-1": 238, "symmetry": "A1g", "allowed_in": "Raman", "gruneisen_parameter": 1.67, "slope_cm-1_per_GPa": 5.6, "kinetic_energy_and_motion": "stretches Ge–Ge"}, {"frequency_cm-1": 278, "symmetry": "B2u", "allowed_in": "neither Raman nor infrared", "gruneisen_parameter": 1.07, "slope_cm-1_per_GPa": 4.1, "kinetic_energy_and_motion": "stretches Ge–Ge"}, {"frequency_cm-1": 283, "symmetry": "B1g", "allowed_in": "neither Raman nor infrared", "gruneisen_parameter": 1.07, "slope_cm-1_per_GPa": 4.2, "kinetic_energy_and_motion": "stretches Ge–Ge"}, {"frequency_cm-1": 283, "symmetry": "E1u", "allowed_in": "infrared", "gruneisen_parameter": 1.26, "slope_cm-1_per_GPa": 5.0, "kinetic_energy_and_motion": "stretches Ge–Ge"}, {"frequency_cm-1": 285, "symmetry": "E2g", "allowed_in": "Raman", "gruneisen_parameter": 1.16, "slope_cm-1_per_GPa": 4.6, "kinetic_energy_and_motion": "stretches Ge–Ge"}, {"frequency_cm-1": 286, "symmetry": "E2u", "allowed_in": "neither Raman nor infrared", "gruneisen_parameter": 1.16, "slope_cm-1_per_GPa": 4.6, "kinetic_energy_and_motion": "stretches Ge–Ge"}, {"frequency_cm-1": 296, "symmetry": "E1g", "allowed_in": "Raman", "gruneisen_parameter": 1.02, "slope_cm-1_per_GPa": 4.2, "kinetic_energy_and_motion": "stretches Ge–Ge"}, {"frequency_cm-1": 296, "symmetry": "A1g", "allowed_in": "Raman", "gruneisen_parameter": 1.04, "slope_cm-1_per_GPa": 4.3, "kinetic_energy_and_motion": "stretches Ge–Ge"}], "bulk_modulus_GPa": 72, "percent_change_of_axes_for_1_percent_of_volume": {"a": 0.34, "c": 0.33}}, "measured": ["The measured highest Raman-active phonon that isn't an LO mode is 299 cm⁻¹, by Raman spectroscopy (Kiefer et al., Journal of Materials Chemistry, 2010).", "A measured frequency includes anharmonicity, which a harmonic one leaves out, and a mode that the measurement doesn't see can lie higher.", "Measured on Ge (diamond structure, Fd-3m): bulk modulus 77 GPa (single crystal).", "Measured on Ge (diamond, Fd-3m): bulk modulus 75 GPa (single crystal, adiabatic).", "Measured on Ge (Fd-3m): bulk modulus 77.2 GPa."], "structure": {"cell": {"a": 4.004, "c": 13.144}, "sites": [["Ge", "4e", 0, 0, 0.0932], ["Ge", "4f", "1/3", "2/3", 0.1559]], "relaxed_in": "r²SCAN", "starting_structure": "a calculated one from the Materials Project"}, "ground_state": {"method": "r²SCAN", "program": "dft", "energy_above_hull_meV_per_atom": 8, "magnetic_order": "none"}, "notes_on_the_results": {"notes": ["A separate calculation of its harmonic spectrum, by frozen waves, found no imaginary mode at its own wavevectors.", "The remaining notes are on the crystal's structure and ground state.", "Another structure of this formula, a measured one (COD 9011999) in space group Fd-3m, lies 7 meV per atom below the crystal.", "In r²SCAN, a gap as narrow as this crystal's is often half the real one, or less."]}, "run_times": {"this_property": ["r²SCAN relaxation in a fixed cell, 5 runs (8 atoms, 243 k-points): from 11 s (1 step) to 20 s (3 steps) on 4 vCPUs (AMD EPYC), summing to 77 s.", "r²SCAN DFPT Γ-point phonons with their ground state, 4 runs (8 atoms): from 38 s (243 k-points) to 2.0 min (1,125 k-points) on 16 vCPUs (AMD EPYC), summing to 6.2 min.", "Together these used 1.7 vCPU-hours."]}}